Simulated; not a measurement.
{"formula": "YTa3C4", "space_group": "Cmmm", "property": "electric field gradients and quadrupole couplings", "method": {"name": "r²SCAN", "program": "dft", "known_error": "In our tests on 74 crystals, 83 quadrupole couplings of various elements lay typically 10% from the measured ones, and within 25% four times in five, though small ones can be far off."}, "notes": ["The gradients are for atoms at rest. Vzz is the tensor's principal value of largest size. A coupling is the size of eQVzz/h, for the isotope's tabulated quadrupole moment Q (Stone, IAEA, INDC(NDS)-0833, 2021). A site's number counts its element's sites in the structure's order.", "Spin–orbit coupling is left out, which can move the gradients at and beside Ta. In our tests it moved some heavy elements' by next to nothing, and Bi's in Bi₂Se₃ by over half."], "caution": "Some of these results are doubtful; see the notes after them.", "structure": {"cell": {"a": 6.523, "b": 9.151, "c": 3.222}, "sites": [["Y", "2a", 0, 0, 0], ["Ta", "2b", 0.5, 0, 0], ["Ta", "4f", 0.25, 0.25, 0.5], ["C", "4h", 0.27, 0, 0.5], ["C", "4i", 0, 0.2585, 0]], "relaxed_in": "r²SCAN", "starting_structure": "a calculated one from the Alexandria database"}, "values": {"sites": {"Y": {"Vzz_1e21_V_per_m2": 1.37, "asymmetry": 0.44}, "Ta1": {"Vzz_1e21_V_per_m2": -4.69, "asymmetry": 0.98, "isotope": "181Ta", "quadrupole_coupling_size_MHz": 359, "highest_NQR_line_MHz": 69.0}, "Ta2": {"Vzz_1e21_V_per_m2": -6.66, "asymmetry": 0.21, "Vzz_axis": "at 30° to its shortest bond (to C)", "isotope": "181Ta", "quadrupole_coupling_size_MHz": 510, "highest_NQR_line_MHz": 109}, "C1": {"Vzz_1e21_V_per_m2": 0.34, "asymmetry": 0.3}, "C2": {"Vzz_1e21_V_per_m2": -0.33, "asymmetry": 0.07}}}, "ground_state": {"method": "r²SCAN", "program": "dft", "energy_above_hull_meV_per_atom": 35, "magnetic_order": "none"}, "notes_on_the_results": {"notes": ["By Löwdin's projections, Ta1's d orbitals hold 3.62 electrons, and dxy + dx²−y² − (dxz + dyz)/2 − dz² is −0.03, with z along the axis of Vzz; Ta2's d orbitals hold 3.62 electrons, and dxy + dx²−y² − (dxz + dyz)/2 − dz² is −0.08, with z along the axis of Vzz. These counts move charge from anions to cations, so they compare only between sites with like neighbours, and to about 0.03 electron. A positive imbalance makes Vzz more positive, but uneven p orbitals, which aren't counted, often outweigh it.", "At Y, C1 and C2, a coarser mesh of k-points may change the gradient by up to a quarter, or by 0.04 × 10²¹ V/m² where it is small.", "Where the asymmetry is near 1, Vzz's sign and axis say little."]}, "run_times": {"this_property": ["r²SCAN single point with electric field gradients, 2 runs (8 atoms): 8 s (2,000 k-points) and 13 s (4,104 k-points) on 16 vCPUs (AMD EPYC).", "r²SCAN single point (8 atoms, 960 k-points): 19 s on 4 vCPUs (AMD EPYC).", "Together these used 6.9 vCPU-minutes."]}}